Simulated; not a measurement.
{"title": "A matched pair for the selective deposition of SiGe or Ge: Ge₂H₆, with no inhibitor, on H-terminated Si and on SiO₂", "precursor": "Ge₂H₆ [digermane]", "series": ["Selective deposition: Ge₂H₆ [digermane], with no inhibitor, on two surfaces. The first is each member in turn, and the second is amorphous SiO₂ with 4.1 OH per nm²", "Selective deposition: each precursor, with no inhibitor, on two surfaces. The first is Si(100)-(2×1), with one H on each dimer atom, and the second is amorphous SiO₂ with 4.1 OH per nm²"], "method": "Plane-wave PAW DFT, on periodic slabs. Learned potentials quenched any glass and proposed the poses and paths, and r²SCAN+rVV10 refined the lowest, so it gives the structures, bond lengths and charges. The other functionals' energies are single points on those structures, with hybrids only where the slab has a gap. A lower pose or path may exist, and only a few sorts of first reaction were searched.", "known_errors": "Such calculations failed our test of whether they predict a measured selectivity. A kinetic rule, which we fixed beforehand, turned their energies into a call of growth on one surface, on the other, or with no selectivity. It was right for 22 of 50 published cases (44%), where always saying “no selectivity” is right for 25. Of the 25 selective cases it got 6 and had 3 backwards, and it called 9 of the other 25 selective. Where all the functionals agreed it was right for 19 of 38. On 24 further cases it got 11, as does that same guess. This tests the slabs, the energies and that rule together, and says nothing of any one energy's accuracy. The simpler comparisons of rates that are given here weren't tested themselves, and neither they nor the methods' agreement should be read as a forecast of whether or where a film grows. Each surface is one small, ideal patch, which is taken to stay as it is. A rate is that of the most reactive site that was found, however scarce, so a face with few such sites can seem as reactive as one with many. Steps, grain boundaries, dirt, later reactions, the precursor's decomposition in the gas and the growth of nuclei are left out, so a ratio of first steps' rates isn't a film's selectivity. This method's transition states missed our check against measurements: r²SCAN+rVV10 put 18 of 19, mostly of small molecules on silicon and metals, lower against the gas than experiments do, and was off by 0.38 eV on average (76% of their mean size, or 3.7 decades in a rate at 250 °C), and rev-vdW-DF2 by 0.30 eV (59%). A second check judged r²SCAN+rVV10's mean errors by pass marks that we fixed beforehand. Its measurements are mostly of small molecules, and its desorptions mostly of weakly bound ones, near 200 K. The 55 free-energy barriers to desorption from metals were 22% off, mostly too high, which passes, but is no better than guessing one value for all (rev-vdW-DF2 was 30% off, mostly too low, and misses). Without Au and Ag r²SCAN+rVV10's error is 32%, which would miss. The 31 on bare oxides and graphite were 18% off, which passes (rev-vdW-DF2 was 29% off, and misses). The 20 prefactors of desorption were 1.5 decades off, mostly too high, which only just passes, but is no better than guessing one value for all. The 16 free-energy barriers to a first reaction on metals were 26% off, mostly too low, which misses (rev-vdW-DF2 was 26% off, mostly too low, and misses). The 14 free-energy barriers to a layer's decomposition on metals were 51% off, mostly too high, which misses, and is no better than guessing one value for all (rev-vdW-DF2 was 50% off, and misses). The worst was four times too high, in a perfect layer that left its fragments no free site, and 3 more layers gave no value. The 10 chances that a precursor reacts at a collision were 4.2 decades off, too high in 8, which misses, and is no better than guessing one value for all (rev-vdW-DF2 was 4.0 decades off, too high in 8, and misses). About half of those references are our estimates from the dose that saturates a face, whereas the calculation is for its best site. The 12 chances that H₂ or CH₄ reacts at a collision with a metal were 1.6 decades off, too high in 12, which passes (rev-vdW-DF2 was 1.0 decades off, too high in 10, and passes). The 43 full layers' densities were 27% off, which misses. On metals the outcome was right for 42 of 43 molecules that react on heating, and 18 of 27 that leave whole, which misses. Another 5 of its slowest cases hadn't ended. No rate was checked for a precursor of Mo, Ru or Hf, on a native oxide, or for any precursor on a layer. Our H-terminated Si(100) is taken to keep all its H, but a dimer's loss of H₂ costs only 2.2 eV on average in r²SCAN+rVV10. So a hot face has some bare dimers, whose reactions are left out, and can outweigh those that are given. The SiO₂ slab isn't in its lowest form. The values here count from the slab as it was prepared, unless they say otherwise.", "definitions": "Energies are electronic ones, in eV, with no zero-point term. A binding energy, a top and a reaction energy count from the surface and the molecule apart, and are negative where they lie lower. A reaction's top is its highest saddle, or what stands in for one, and its products may lie higher still. Its barrier is that top above the whole molecule's bound state, as it's given. No barrier was searched between that state and the gas or a path's start, so the desorption barrier is taken as the binding's size. A reaction's values are those of the site where its path was followed, and its product may lie lower at another. A table of the fastest reaction's rates takes each method's own fastest at each temperature. A star marks what is bound to the surface, and ·H a molecule or ligand that has taken up a hydrogen.", "rates": {"about": "Rates are by transition-state theory, from each named method's energies on r²SCAN+rVV10's structures, with a value for each temperature. The spread is the range of the methods' logarithms. rev-vdW-DF2 and optB88-vdW are close kin, so their agreement shows little. Gases are ideal, with their translation, rigid rotation, symmetry number and spin. Calculated vibrations are r²SCAN+rVV10's harmonic ones, of the whole molecule and of the surface's light atoms that it engages. A small imaginary one counts as real, and any under 50 cm⁻¹ is raised to that. Estimated vibrations come from a rule of ours, which turns a gas's rigid motions into soft vibrations and is fitted to calculated ones, so their prefactors are only typical ones. On 919 calculated states, most of them outside that fit, it misses the free energy's thermal part by 12% on average (about 13-fold in a rate at 280 °C), and by far more with bulky ligands, so it's shifted to match a like calculated state where there is one. Every site is taken to cover 0.2 nm², to match the calculated one, to ignore its neighbours and to trap each molecule that strikes it while it's empty. Desorption follows from that by detailed balance. “At once” marks a constant over kT/h, about 10¹³ s⁻¹, where this theory fails and no spread is given. A reaction's rate is how fast an unreacted site is converted for good, if that were its only reaction. A product can fall back until its by-product leaves, or until a further step uses it up, which is assumed to take a second. Only the time that a site spends unreacted is counted, so a rate can exceed that step's. The rate includes the wait for a molecule, so it can't exceed the collisions, and methods that all reach that limit may still differ on the barrier. Tunnelling, other conformers and a weakly bound molecule's free gliding are left out, so the spread isn't the whole error. These are single steps on an ideal face, and not rates of growth.", "celsius": [400, 500, 600], "pressures_Pa": {"precursor": 10}}, "surfaces": {"H-terminated Si": {"is": "Si(100)-(2×1), with one H on each dimer atom", "note": "This is the flat monohydride, whereas a wafer that was last cleaned in HF is rougher and richer in H.", "slab's_band_edges_from_the_vacuum_eV": {"r²SCAN+rVV10": {"highest_filled": -5.24, "lowest_empty": -3.56}, "HSE06-D3(BJ)": {"highest_filled": -5.49, "lowest_empty": -3.37}}}, "SiO₂": {"is": "amorphous SiO₂ with 4.1 OH per nm²", "note": "This is one patch of 1.5 nm² of one glass, whose sites differ from each other and from other patches'. It has strained small rings, and hollows about 5 Å deep.", "slab's_band_edges_from_the_vacuum_eV": {"r²SCAN+rVV10": {"highest_filled": -8.15, "lowest_empty": -1.93}, "HSE06-D3(BJ)": {"highest_filled": -9.09, "lowest_empty": -1.75}}}}, "precursor_on_the_clean_surfaces": {"H-terminated Si": {"cell": "1.18 nm², 80 atoms before the gas, 2×2 k-points and 510 eV", "whole_molecule": {"held_by": "no bond or hydrogen bond, going by distances", "shortest_distances_Å": {"its Ge to the face's H": 2.88}, "binding_energy_eV": {"r²SCAN+rVV10": -0.35, "rev-vdW-DF2": -0.35, "optB88-vdW": -0.46, "HSE06-D3(BJ)": -0.54, "ωB97M-V": -0.5, "spread": "0.19 eV (54%)"}, "vibrations": "calculated", "desorption": {"log10_rate_constant_per_second": {"r²SCAN+rVV10": ["at once", "at once", "at once"], "rev-vdW-DF2": ["at once", "at once", "at once"], "optB88-vdW": ["at once", "at once", "at once"], "HSE06-D3(BJ)": [12.5, 12.9, 13.2], "ωB97M-V": [12.9, "at once", "at once"]}}}, "fastest_reaction_by_r²SCAN+rVV10_at_500_C": {"equation": "Ge₂H₆ → GeH₂(GeH₃)* + H*, opening one of the face's Si–Si bonds", "sort": "scission of its Ge–H bond", "lengths_at_its_top_Å": {"Ge–H, parting": 1.85, "Si–Si, parting": 3.09, "Ge–Si, forming": 2.77, "H–Si, forming": 2.22}, "barrier_eV": {"r²SCAN+rVV10": 2.25, "rev-vdW-DF2": 2.09, "optB88-vdW": 2.13, "HSE06-D3(BJ)": 2.23, "ωB97M-V": 2.64, "spread": "0.55 eV (24%)"}, "top_eV": {"r²SCAN+rVV10": 1.9, "rev-vdW-DF2": 1.75, "optB88-vdW": 1.67, "HSE06-D3(BJ)": 1.69, "ωB97M-V": 2.14, "spread": "0.47 eV (25%)"}, "reaction_energy_eV": {"r²SCAN+rVV10": -0.49, "rev-vdW-DF2": -0.5, "optB88-vdW": -0.65, "HSE06-D3(BJ)": -0.68, "ωB97M-V": -0.61, "spread": "0.19 eV (39%)"}, "vibrations": "calculated", "log10_prefactor_per_second_at_500_C": 12.8}, "log10_rate_of_the_fastest_reaction_per_site_per_second": {"r²SCAN+rVV10": [-13.4, -11.5, -10.1], "rev-vdW-DF2": [-11.8, -10.1, -8.7], "optB88-vdW": [-11.5, -9.8, -8.5], "HSE06-D3(BJ)": [-11.9, -10.2, -8.9], "ωB97M-V": [-15.2, -13.1, -11.4], "spread": [3.7, 3.3, 2.9]}, "other_reactions": [{"equation": "Si–H* + Ge₂H₆ → Si–GeH₂(GeH₃)* + H₂", "doubts": ["Some of these results are doubtful; see the notes after them."], "r²SCAN+rVV10": {"top_eV": 1.98, "reaction_energy_with_the_by_product_in_the_gas_eV": -0.44}, "notes_on_the_results": {"doubts": ["Its path stops while the new Ge–Si bond is still long, and the product that is given is the finished one. No barrier between the two was searched for, so the rate is an upper limit."]}}, {"equation": "Si–H* + Ge₂H₆ → Si–GeH₃* + GeH₄ (one of its paths)", "doubts": ["Some of these results are doubtful; see the notes after them."], "r²SCAN+rVV10": {"top_eV": 2.05, "reaction_energy_with_the_by_product_in_the_gas_eV": -0.15}, "notes_on_the_results": {"doubts": ["Its path stops while the new Ge–Si bond is still long, and the product that is given is the finished one. No barrier between the two was searched for, so the rate is an upper limit."]}}, {"equation": "Si–H* + Ge₂H₆ → Si–GeH₃* + GeH₄ (one of its paths)", "doubts": ["Some of these results are doubtful; see the notes after them."], "r²SCAN+rVV10": {"top_eV": 2.05, "reaction_energy_with_the_by_product_in_the_gas_eV": -0.15}, "notes_on_the_results": {"doubts": ["Its path stops while the new Si–Ge bond is still long, and the product that is given is the finished one. No barrier between the two was searched for, so the rate is an upper limit."]}}]}, "SiO₂": {"cell": "1.45 nm², 101 atoms before the gas, 1×1 k-points and 540 eV", "whole_molecule": {"held_by": "1 dihydrogen bond between its H and the face's H", "shortest_distances_Å": {"its H to the face's H": 1.8}, "bader_charge_of_the_bound_molecule_e": 0.05, "binding_energy_eV": {"r²SCAN+rVV10": -0.53, "rev-vdW-DF2": -0.52, "optB88-vdW": -0.73, "HSE06-D3(BJ)": -0.71, "ωB97M-V": -0.58, "spread": "0.21 eV (40%)"}, "vibrations": "calculated", "desorption": {"log10_prefactor_per_second_at_500_C": 15.3, "log10_rate_constant_per_second": {"r²SCAN+rVV10": [12.5, 12.9, 13.2], "rev-vdW-DF2": [12.6, 12.9, 13.2], "optB88-vdW": [11.1, 11.6, 12.0], "HSE06-D3(BJ)": [11.2, 11.8, 12.2], "ωB97M-V": [12.2, 12.6, 12.9], "spread": [1.5, 1.3, 1.2]}}}, "fastest_reaction_by_r²SCAN+rVV10_at_500_C": {"equation": "O–H* + Ge₂H₆ → O–GeH₂(GeH₃)* + H₂", "sort": "exchange of its H with the face's O–H", "lengths_at_its_top_Å": {"O–H, parting": 1.7, "Ge–H, parting": 2.03, "H–H, forming": 0.8, "Ge–O, forming": 2.88}, "barrier_eV": {"r²SCAN+rVV10": 1.74, "rev-vdW-DF2": 1.64, "optB88-vdW": 1.67, "HSE06-D3(BJ)": 1.9, "ωB97M-V": 1.83, "spread": "0.26 eV (15%)"}, "top_eV": {"r²SCAN+rVV10": 1.21, "rev-vdW-DF2": 1.11, "optB88-vdW": 0.94, "HSE06-D3(BJ)": 1.19, "ωB97M-V": 1.24, "spread": "0.30 eV (25%)"}, "reaction_energy_with_the_by_product_in_the_gas_eV": {"r²SCAN+rVV10": -0.38, "rev-vdW-DF2": -0.4, "optB88-vdW": -0.57, "HSE06-D3(BJ)": -0.41, "ωB97M-V": -0.39, "spread": "0.19 eV (50%)"}, "desorption_barrier_of_the_by_product_eV": {"r²SCAN+rVV10": 0.01, "rev-vdW-DF2": 0.01, "optB88-vdW": 0.03, "HSE06-D3(BJ)": 0.04, "ωB97M-V": 0.02, "spread": "0.03 eV"}, "vibrations": "calculated", "log10_prefactor_per_second_at_500_C": 11.7}, "log10_rate_of_the_fastest_reaction_per_site_per_second": {"r²SCAN+rVV10": [-9.2, -8.0, -7.0], "rev-vdW-DF2": [-8.5, -7.4, -6.5], "optB88-vdW": [-7.2, -6.2, -5.5], "HSE06-D3(BJ)": [-9.1, -7.9, -7.0], "ωB97M-V": [-9.5, -8.2, -7.2], "spread": [2.3, 2.0, 1.7]}, "other_reactions": [{"equation": "O–H* + Ge₂H₆ → O–GeH₃* + GeH₄", "r²SCAN+rVV10": {"top_eV": 1.57, "reaction_energy_with_the_by_product_in_the_gas_eV": -0.1}}]}}, "comparison": {"about": "These are calculated steps on ideal slabs, and no forecast of whether or where a film grows, even where the methods agree. A rule that we built on such steps called 22 of 50 published cases of selective deposition rightly (44%), where always saying “no selectivity” gets 25. What follows comes from the same states as the rates above. The precursor's uptake is how often an empty site gains it for at least a second. Where the bound molecule stays that long, every collision is assumed to count, less any that a calculated saddle before that state turns back. Otherwise it's the collisions times the chance of its likeliest reaction that leaves its central atom there. It has a range where a product can fall back or carry that atom off, or where the whole molecule, if it ignored its neighbours, would fill most sites but leaves within a second, as the further step that uses that state up takes a second or no time. Where r²SCAN+rVV10 has a by-product leave within that second, its calculated exit is the further step, and gives no range.", "log10_of_the_precursor's_uptake_on_H-terminated Si_over_that_on_SiO₂": {"r²SCAN+rVV10": [-4.2, -3.5, -3.1], "rev-vdW-DF2": [-3.3, -2.7, -2.3], "optB88-vdW": [-4.2, -3.5, -3.0], "HSE06-D3(BJ)": [-2.7, -2.2, -2.0], "ωB97M-V": [-5.7, -4.8, -4.2], "spread": [3.0, 2.6, 2.2]}, "at_500_C": "By r²SCAN+rVV10, on H-terminated Si the precursor is taken up by reacting (Ge₂H₆ → GeH₂(GeH₃)* + H*, opening one of the face's Si–Si bonds), at under 10^-10 s⁻¹. On H-terminated Si every H is taken to stay, but some may leave as H₂ at this temperature, and the uptake at the freed atoms, which is left out, could be far faster and so overturn any lead of the other face's. On SiO₂ the precursor is taken up by reacting (O–H* + Ge₂H₆ → O–GeH₂(GeH₃)* + H₂), at about 10^-8 s⁻¹. Its calculated uptake is at least tenfold faster on SiO₂ by all 5 methods. It's under 10^-4 s⁻¹ on both by all 5 methods."}, "run_times": {"about": "Measured hours of all the calculations that this pair draws on, most of which other records share. A card is a GPU.", "programs": ["dft", "dft", "PET-MAD-S 1.6.0", "simple-dftd3 1.7"], "r²SCAN+rVV10": {"core_hours": 169.39}, "rev-vdW-DF2": {"core_hours": 9.19}, "optB88-vdW": {"core_hours": 12.52}, "HSE06-D3(BJ)": {"core_hours": 49.69, "card_hours": 0.01}, "ωB97M-V": {"core_hours": 239.31, "card_hours": 0.02}, "searches, and other runs": {"core_hours": 193.25, "card_hours": 0.2}}}